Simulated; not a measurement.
{"material": "amorphous SiO₂/largely crystalline HfO₂ with an oxide layer of 50% Pr and 50% Ti, at 3.6×10¹⁴ cations/cm²", "family": "thinner and thicker dipole layers between amorphous silica and largely crystalline hafnia", "design": {"dopant": "Pr", "codopant": "Ti", "share": 50, "cations": 4}, "added_cations_1e14_per_cm2": {"Pr": 1.81, "Ti": 1.81}, "method": "Learned potentials made this structure. NEP89 quenched the two films, and PET-MAD relaxed them, and then, with every mass set to 25 u, melted the middle of the stack at 5000 K, held it at 3200 K for 4.5 ps, cooled it to 1400 K in 9 ps and then to 100 K, and relaxed it. r²SCAN in our DFT code at 500 eV (PAW, Γ point, dipole correction) then relaxed it for up to 12 steps, towards 0.12 eV/Å. Atoms tagged 0 stayed where the potentials put them, and those tagged 2 moved as one body. The undoped stacks' and crystalline oxides' values were calculated beforehand in our DFT code, with the same PAW files. A threshold shift is the vacuum step of a blank, which is the same stack with a layer of HfO₂, less this stack's. The learned potential is poor for open 4f shells, so it melted La in place of Pr, and only the DFT relaxation tells the two apart. There Pr is trivalent, with its 4f electrons held in the core, so their levels are left out of the gap. The blank's layer has as many cations as this one. What HSE06 adds to the blank is taken from a blank with eight. No cell was tested for whether bonds still join the silica to the hafnia.", "check_against_measurements": "At this dose the method failed its check. With La, Al and Y, mean shifts from the blank were 0.165 V off, where predicting no shift gives 0.166, though the three came out in the measured order. From the stack with no layer, which wasn't the check's zero, they were 0.05 V off. The measured values were interpolated or scaled from other doses, and the other elements and quantities are unchecked at this one. No measured shift was compared for Pr. Measured with Ti alone, in other stacks: about +0.25 V for 1 nm of its oxide (Maeng et al., Applied Physics Letters 96, 082905, 2010).", "limits": "There is no silicon channel, gate metal or fixed charge, and the layer was put at the interface by hand. The potentials have no explicit long-range electrostatics. PET-MAD's energies favour large dipoles more than r²SCAN's do, so it probably exaggerates differences between layers. The slab's free faces can set its gap. The melt's height is fixed by an assumed volume for each oxide, which the added thickness mostly repeats.", "note": "This is one small glass. Its step scatters from glass to glass by 0.6 to 1.2 V, depending on the layer, so only the mean of many is a prediction. A state's shares are as our DFT code divides it among the atoms, and another division would give other shares.", "caution": "Some of these results are doubtful; see the notes after them.", "zero_of_the_shifts": "The blank only adds HfO₂ to HfO₂, which should shift nothing, yet its vacuum step lies 0.21 ± 0.05 V from that of the stack with no layer, for an unknown cause. So the zero of these shifts is unsure by about that much, and those from the blank were mostly more negative than the measured ones.", "threshold_shift_of_all_cells_V": {"mean": -0.266, "standard_error": 0.067, "cells": 128, "mean_from_the_stack_with_no_layer": -0.053}, "r2SCAN": {"vacuum_step_hafnia_less_silica_eV": -0.47, "slab_gap_eV": 3.765, "highest_filled_state_shares": {"O": 0.96, "Si": 0.0, "Hf": 0.04, "Ti": 0.0, "Pr": 0.0}, "lowest_empty_state_shares": {"O": 0.24, "Si": 0.01, "Hf": 0.02, "Ti": 0.7, "Pr": 0.03}, "threshold_shift_V": -0.911, "largest_force_left_eV_per_angstrom": 0.079, "dopants": {"Pr": {"effective_coordination_number": 5.85, "oxygen_bond_angstrom": 2.441, "share_of_its_oxygens_on_Si": 0.3, "share_of_its_oxygens_on_Hf": 0.6}, "Ti": {"effective_coordination_number": 3.9, "oxygen_bond_angstrom": 1.812, "share_of_its_oxygens_on_Si": 0.38, "share_of_its_oxygens_on_Hf": 0.38}}, "Si_O_Si_bridges": 43, "oxygens_on_one_Si": 10, "O_O_bonds": 0}, "structure_from_the_learned_potentials": {"cell_angstrom": [10.5, 10.5, 28.0], "elements": "O O Si O O O O O O O Si O O O Si Si O O Si Si O O Si Si O O Si O Si Si O Si Si Si Si Si O Si Si O Si O Si O O O O O Si O O O O O O Si O O O O O O O Si O O Si O O O O O Hf O O Hf O O O O O Hf Hf Hf O Hf O O O O Hf O O O Hf O O Hf Hf O O O O O O O Hf O O O Hf Hf Hf O O O O O O O O Hf O O O Hf Hf Hf O Hf O Hf O O Hf O O O O Hf Hf Hf O O O Ti O O O O Pr O Ti O Pr", "tags": "01011101001011010000100101111100011100000000010100001111011111011111100021121221221111222221221111221121121221112112212122112112122221121122122111111111111", "positions_angstrom": [[8.918, 8.432, 8.384], [3.342, 10.392, 12.192], [9.775, 1.052, 7.151], [7.574, 9.973, 10.1], [0.09, 7.292, 13.044], [5.616, 0.866, 11.24], [4.837, 8.443, 7.982], [8.012, 8.406, 13.206], [6.283, 1.078, 8.598], [0.777, 1.049, 6.563], [6.452, 7.901, 13.272], [5.702, 6.305, 5.554], [1.227, 10.16, 10.382], [5.053, 6.662, 10.015], [7.134, 6.383, 6.426], [2.536, 9.549, 11.068], [3.78, 4.45, 5.299], [2.109, 9.531, 5.438], [1.842, 8.138, 6.28], [5.511, 2.351, 7.953], [9.563, 8.726, 11.107], [2.535, 3.349, 7.253], [4.111, 5.93, 5.95], [8.001, 3.82, 10.383], [6.579, 3.515, 7.73], [2.161, 8.128, 11.662], [0.588, 1.055, 9.906], [4.149, 4.041, 12.171], [1.691, 7.037, 12.77], [8.441, 8.606, 9.94], [4.159, 5.885, 7.574], [8.142, 3.76, 7.452], [2.794, 3.078, 8.822], [1.45, 2.668, 13.877], [2.656, 4.251, 11.618], [9.585, 8.561, 12.74], [8.94, 2.442, 6.851], [2.239, 0.499, 6.137], [9.228, 8.556, 6.794], [8.087, 7.658, 6.024], [5.133, 6.892, 8.417], [8.111, 5.044, 6.427], [3.501, 2.99, 5.988], [4.367, 2.756, 9.021], [4.866, 2.257, 6.478], [10.292, 1.56, 11.191], [2.849, 6.98, 5.631], [6.686, 4.734, 10.622], [3.508, 9.333, 8.312], [3.264, 0.193, 7.418], [6.653, 6.576, 7.968], [2.259, 8.384, 7.849], [7.576, 7.299, 10.359], [1.932, 5.618, 12.083], [1.731, 3.086, 12.33], [4.952, 10.395, 12.383], [0.204, 7.961, 6.336], [2.512, 4.206, 9.973], [7.57, 2.245, 10.498], [6.29, 6.463, 12.478], [5.618, 8.937, 12.302], [2.595, 7.207, 14.102], [8.663, 4.085, 8.963], [6.79, 0.858, 10.114], [3.636, 9.538, 9.878], [10.309, 2.559, 14.023], [6.399, 6.323, 10.867], [1.81, 1.888, 9.287], [2.04, 1.247, 14.285], [9.102, 10.183, 6.542], [2.8, 1.732, 5.206], [9.939, 0.973, 8.771], [10.3, 8.065, 22.368], [4.683, 0.485, 19.1], [9.33, 2.746, 17.692], [6.8, 2.817, 22.37], [1.146, 2.738, 18.744], [1.553, 4.11, 22.742], [3.3, 1.342, 20.98], [3.726, 5.692, 16.31], [10.298, 9.316, 20.784], [3.3, 2.816, 22.368], [3.546, 3.669, 16.02], [9.314, 7.721, 16.366], [3.115, 9.619, 15.257], [4.681, 0.615, 15.717], [8.55, 1.671, 22.794], [3.3, 6.593, 20.982], [6.801, 6.592, 20.982], [8.548, 9.36, 22.742], [8.55, 5.48, 21.269], [0.153, 0.628, 16.487], [10.301, 6.594, 20.978], [1.549, 1.669, 22.792], [10.378, 1.119, 18.384], [5.296, 0.619, 13.775], [8.33, 6.617, 15.038], [10.216, 4.369, 18.548], [3.3, 8.066, 22.369], [5.05, 1.67, 22.794], [8.207, 7.861, 18.074], [8.553, 5.343, 19.226], [10.299, 1.343, 20.981], [3.321, 1.606, 16.854], [1.75, 0.308, 19.068], [5.051, 6.92, 22.794], [3.823, 7.731, 15.562], [6.799, 9.315, 20.785], [10.299, 4.067, 20.788], [7.978, 1.57, 13.134], [6.909, 6.411, 18.688], [1.132, 10.073, 15.069], [6.801, 8.065, 22.369], [1.432, 5.475, 19.065], [6.5, 0.863, 16.639], [5.046, 4.111, 22.742], [8.546, 4.112, 22.744], [9.75, 5.506, 16.888], [6.8, 1.343, 20.982], [10.265, 9.793, 13.583], [8.552, 6.919, 22.794], [5.05, 0.23, 21.269], [5.792, 8.22, 18.784], [1.949, 3.79, 14.928], [3.3, 4.066, 20.784], [3.046, 1.954, 18.837], [7.138, 9.718, 17.816], [1.549, 0.23, 21.267], [5.033, 5.738, 19.195], [5.05, 5.48, 21.27], [5.049, 9.36, 22.742], [8.548, 0.231, 21.269], [6.8, 4.065, 20.786], [3.537, 3.779, 18.036], [4.067, 9.106, 18.684], [1.548, 9.36, 22.74], [3.057, 7.715, 17.666], [6.776, 5.414, 17.004], [3.3, 9.314, 20.785], [10.3, 2.816, 22.37], [3.262, 5.772, 18.336], [1.549, 5.48, 21.27], [1.549, 6.92, 22.794], [8.901, 4.036, 11.699], [0.592, 8.388, 16.032], [9.368, 2.407, 12.449], [4.974, 2.768, 15.108], [8.289, 9.487, 16.19], [8.571, 0.224, 18.909], [4.973, 9.4, 16.837], [5.991, 3.12, 13.057], [7.722, 3.671, 14.842], [8.151, 5.063, 15.886], [5.612, 7.789, 14.648], [8.464, 1.45, 15.491]]}, "structure_after_r2SCAN": {"cell_angstrom": [10.5, 10.5, 28.0], "elements": "O O Si O O O O O O O Si O O O Si Si O O Si Si O O Si Si O O Si O Si Si O Si Si Si Si Si O Si Si O Si O Si O O O O O Si O O O O O O Si O O O O O O O Si O O Si O O O O O Hf O O Hf O O O O O Hf Hf Hf O Hf O O O O Hf O O O Hf O O Hf Hf O O O O O O O Hf O O O Hf Hf Hf O O O O O O O O Hf O O O Hf Hf Hf O Hf O Hf O O Hf O O O O Hf Hf Hf O O O Ti O O O O Pr O Ti O Pr", "tags": "01011101001011010000100101111100011100000000010100001111011111011111100021121221221111222221221111221121121221112112212122112112122221121122122111111111111", "positions_angstrom": [[8.918, 8.432, 8.384], [3.323, 10.412, 12.195], [9.775, 1.052, 7.151], [7.583, 10.004, 10.109], [0.085, 7.331, 13.031], [5.594, 0.914, 11.225], [4.837, 8.443, 7.982], [8.025, 8.482, 13.172], [6.283, 1.078, 8.598], [0.777, 1.049, 6.563], [6.462, 7.979, 13.275], [5.702, 6.305, 5.554], [1.217, 10.189, 10.394], [5.046, 6.675, 10.016], [7.134, 6.383, 6.426], [2.529, 9.572, 11.063], [3.78, 4.45, 5.299], [2.109, 9.531, 5.438], [1.842, 8.138, 6.28], [5.511, 2.351, 7.953], [9.581, 8.74, 11.074], [2.535, 3.349, 7.253], [4.111, 5.93, 5.95], [7.997, 3.845, 10.391], [6.579, 3.515, 7.73], [2.159, 8.136, 11.616], [0.58, 1.078, 9.912], [4.173, 4.111, 12.116], [1.689, 7.081, 12.756], [8.437, 8.627, 9.936], [4.159, 5.885, 7.574], [8.142, 3.76, 7.452], [2.794, 3.078, 8.822], [1.449, 2.764, 13.88], [2.672, 4.295, 11.602], [9.602, 8.61, 12.709], [8.94, 2.442, 6.851], [2.239, 0.499, 6.137], [9.228, 8.556, 6.794], [8.087, 7.658, 6.024], [5.133, 6.892, 8.417], [8.111, 5.044, 6.427], [3.501, 2.99, 5.988], [4.367, 2.756, 9.021], [4.866, 2.257, 6.478], [10.289, 1.616, 11.184], [2.849, 6.98, 5.631], [6.695, 4.773, 10.638], [3.508, 9.333, 8.312], [3.264, 0.193, 7.418], [6.653, 6.576, 7.968], [2.259, 8.384, 7.849], [7.563, 7.329, 10.351], [1.942, 5.652, 12.093], [1.756, 3.128, 12.328], [4.933, 10.461, 12.383], [0.204, 7.961, 6.336], [2.503, 4.22, 9.956], [7.553, 2.275, 10.501], [6.281, 6.539, 12.487], [5.632, 9.02, 12.308], [2.579, 7.321, 14.086], [8.663, 4.085, 8.963], [6.785, 0.881, 10.119], [3.627, 9.561, 9.872], [10.31, 2.625, 14.029], [6.39, 6.359, 10.882], [1.809, 1.892, 9.279], [2.064, 1.362, 14.325], [9.102, 10.183, 6.542], [2.8, 1.732, 5.206], [9.939, 0.973, 8.771], [10.202, 8.255, 22.337], [4.598, 0.668, 19.077], [9.254, 2.926, 17.63], [6.702, 3.008, 22.339], [1.051, 2.922, 18.729], [1.455, 4.301, 22.711], [3.202, 1.532, 20.95], [3.685, 5.843, 16.294], [10.201, 9.507, 20.753], [3.202, 3.006, 22.337], [3.497, 3.822, 16.011], [9.193, 7.894, 16.343], [3.039, 9.733, 15.297], [4.597, 0.78, 15.698], [8.452, 1.862, 22.764], [3.202, 6.783, 20.952], [6.703, 6.782, 20.951], [8.451, 9.551, 22.711], [8.453, 5.67, 21.239], [0.073, 0.783, 16.469], [10.203, 6.785, 20.948], [1.451, 1.86, 22.762], [10.303, 1.297, 18.368], [5.245, 0.739, 13.754], [8.233, 6.761, 15.011], [10.119, 4.556, 18.526], [3.202, 8.256, 22.338], [4.952, 1.86, 22.763], [8.073, 8.04, 18.039], [8.46, 5.538, 19.195], [10.202, 1.534, 20.951], [3.272, 1.784, 16.856], [1.659, 0.495, 19.036], [4.953, 7.11, 22.763], [3.795, 7.855, 15.549], [6.701, 9.506, 20.755], [10.201, 4.257, 20.757], [7.961, 1.628, 13.17], [6.799, 6.581, 18.666], [1.076, 10.194, 15.071], [6.704, 8.255, 22.338], [1.327, 5.659, 19.03], [6.414, 1.048, 16.613], [4.948, 4.301, 22.712], [8.449, 4.302, 22.713], [9.652, 5.694, 16.869], [6.702, 1.533, 20.952], [10.296, 9.854, 13.52], [8.455, 7.11, 22.764], [4.952, 0.42, 21.238], [5.669, 8.396, 18.794], [1.909, 3.93, 14.904], [3.202, 4.256, 20.753], [2.957, 2.154, 18.828], [7.028, 9.898, 17.8], [1.451, 0.421, 21.236], [4.933, 5.903, 19.166], [4.952, 5.671, 21.239], [4.952, 9.55, 22.712], [8.451, 0.421, 21.238], [6.702, 4.255, 20.755], [3.427, 3.962, 18.022], [3.962, 9.297, 18.644], [1.45, 9.551, 22.709], [2.994, 7.877, 17.627], [6.688, 5.581, 16.98], [3.202, 9.505, 20.754], [10.202, 3.006, 22.339], [3.166, 5.948, 18.313], [1.451, 5.671, 21.239], [1.451, 7.11, 22.764], [8.898, 4.06, 11.705], [0.483, 8.541, 16.036], [9.36, 2.436, 12.468], [4.902, 2.906, 15.078], [8.193, 9.669, 16.162], [8.487, 0.414, 18.864], [4.928, 9.568, 16.817], [5.987, 3.147, 13.076], [7.653, 3.81, 14.806], [8.065, 5.212, 15.868], [5.6, 7.905, 14.645], [8.429, 1.622, 15.559]]}, "notes_on_the_results": {"known_limit": "Where our DFT code holds a lanthanide's 4f shell in the core, it uses pslibrary's PAW files with an added f projector. That projector was set by agreement with VASP, so a repeat in VASP isn't wholly independent. "}, "run_times": ["melt and quench of 2 cells with the learned potential PET-MAD, 64 runs (155 atoms): 2,982 to 7,378 s each on 4 vCPUs (AMD EPYC, Intel Xeon).", "r²SCAN relaxation in our DFT code, 128 runs (155 atoms): 131 to 1,157 s each on 16 vCPUs (AMD EPYC, Intel Xeon).", "HSE06 single point in our DFT code, 4 runs (155 atoms): 582 to 663 s each on 16 vCPUs (AMD EPYC)."]}